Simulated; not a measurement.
{"formula": "SrEr2Se4", "space_group": "Pnma", "property": "band gap under pressure", "method": {"name": "r²SCAN+rVV10, from cells of slightly less and more volume with the shape and atoms relaxed, at 0 K", "program": "our DFT code", "known_error": "In our tests of r²SCAN on nine mostly stiff crystals without moments, the gap's dE/d ln V was on average 1.0 eV from the measured one and its dE/dP 7 meV per GPa, though a soft crystal's error per GPa can be many times that; none of those tests used our PAW files with 4f in the core."}, "notes": ["With 4f held in the core, the band edges are those of the other electrons, and the real crystal may have a 4f level between them.", "The remaining notes are on the crystal's structure and ground state.", "Er is calculated as trivalent, with its 4f electrons held in the core, so their moment and levels are left out. Its PAW file is pslibrary's, regenerated with an added f projector that was set by agreement with VASP.", "The gap in r²SCAN+rVV10 is typically 20 to 30% too narrow, by our tests."], "structure": {"cell": {"a": 12.456, "b": 4.083, "c": 14.763}, "sites": [["Sr", "4c", 0.2402, 0.25, 0.1657], ["Er", "4c", 0.0622, 0.25, 0.3895], ["Er", "4c", 0.0829, 0.25, 0.9021], ["Se", "4c", 0.0904, 0.25, 0.5772], ["Se", "4c", 0.2948, 0.25, 0.83], ["Se", "4c", 0.3709, 0.25, 0.5299], ["Se", "4c", 0.4732, 0.25, 0.2843]], "relaxed_in": "r²SCAN+rVV10", "starting_structure": "a calculated one from the Materials Project"}, "values": {"gap_slope_with_pressure_meV_per_GPa": -54.8, "gap_slope_with_log_volume_eV": 3.27, "least_direct_gap_slope_with_log_volume_eV": 3.27, "hydrostatic_bulk_modulus_GPa": 59.6}, "ground_state": {"method": "r²SCAN+rVV10", "program": "our DFT code", "energy_above_hull_meV_per_atom": 0, "band_gap_eV": 1.75, "magnetic_order_without_4f_moments": "none"}, "notes_on_the_results": {"notes": ["With 2% less and more volume (steps of 0.02 in ln V), and the shape and atoms relaxed, the pressure changes by +1.24 and −1.15 GPa, which is a bulk modulus of 59.6 GPa. Each 1% of volume changes a by 0.43%, b by 0.30% and c by 0.27%.", "The r²SCAN+rVV10 gap changes by −67 meV when squeezed and by +63 meV when stretched, so dE/d ln V is 3.27 eV and dE/dP is −54.8 meV per GPa.", "The gap stays direct, so the least direct gap has nearly the same slope."]}, "run_times": {"this_property": ["Our DFT code, r²SCAN+rVV10 relaxation in a fixed cell, 6 runs (28 atoms, 81 k-points): from 49 s (3 steps) to 2.4 min (4 steps) on 16 vCPUs, summing to 9.1 min.", "Our DFT code, r²SCAN+rVV10 single point with band energies, 3 runs (28 atoms, 12 k-points, bands at 21 k-points): 29 to 49 s each on 16 vCPUs (Intel Xeon), summing to 2.0 min.", "Together these used 3.0 vCPU-hours."]}}